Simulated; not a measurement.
{"material": "amorphous SiO₂/largely crystalline HfO₂ with an oxide layer of 50% Ba and 50% La, at 3.6×10¹⁴ cations/cm²", "family": "thinner and thicker dipole layers between amorphous silica and largely crystalline hafnia", "design": {"dopant": "La", "codopant": "Ba", "share": 50, "cations": 4}, "added_cations_1e14_per_cm2": {"Ba": 1.81, "La": 1.81}, "method": "Learned potentials made this structure. NEP89 quenched the two films, and PET-MAD relaxed them, and then, with every mass set to 25 u, melted the middle of the stack at 5000 K, held it at 3200 K for 4.5 ps, cooled it to 1400 K in 9 ps and then to 100 K, and relaxed it. r²SCAN at 500 eV (PAW, Γ point, dipole correction) then relaxed it for up to 12 steps, towards 0.12 eV/Å. Atoms tagged 0 stayed where the potentials put them, and those tagged 2 moved as one body. The undoped stacks' and crystalline oxides' values were calculated beforehand in the DFT code, with the same PAW files. A threshold shift is the vacuum step of a blank, which is the same stack with a layer of HfO₂, less this stack's. The blank's layer has as many cations as this one. What HSE06 adds to the blank is taken from a blank with eight. No cell was tested for whether bonds still join the silica to the hafnia.", "check_against_measurements": "At this dose the method failed its check. With La, Al and Y, mean shifts from the blank were 0.165 V off, where predicting no shift gives 0.166, though the three came out in the measured order. From the stack with no layer, which wasn't the check's zero, they were 0.05 V off. The measured values were interpolated or scaled from other doses, and the other elements and quantities are unchecked at this one. No measured shift was compared for Ba. Measured with La alone, in other stacks: −55 mV for each 10¹⁴/cm² (Suarez-Segovia et al., IEEE Electron Device Letters), and −0.35 V from a cap of unknown dose (Sato et al., VLSI Symposium 2008).", "limits": "There is no silicon channel, gate metal or fixed charge, and the layer was put at the interface by hand. The potentials have no explicit long-range electrostatics. PET-MAD's energies favour large dipoles more than r²SCAN's do, so it probably exaggerates differences between layers. The slab's free faces can set its gap. The melt's height is fixed by an assumed volume for each oxide, which the added thickness mostly repeats.", "note": "This is one small glass. Its step scatters from glass to glass by 0.6 to 1.2 V, depending on the layer, so only the mean of many is a prediction. A state's shares are as the DFT code divides it among the atoms, and another division would give other shares.", "zero_of_the_shifts": "The blank only adds HfO₂ to HfO₂, which should shift nothing, yet its vacuum step lies 0.21 ± 0.05 V from that of the stack with no layer, for an unknown cause. So the zero of these shifts is unsure by about that much, and those from the blank were mostly more negative than the measured ones.", "threshold_shift_of_all_cells_V": {"mean": -0.642, "standard_error": 0.069, "cells": 128, "mean_from_the_stack_with_no_layer": -0.429}, "r2SCAN": {"vacuum_step_hafnia_less_silica_eV": -0.217, "slab_gap_eV": 3.908, "highest_filled_state_shares": {"O": 0.94, "Si": 0.0, "Hf": 0.06, "La": 0.0, "Ba": 0.0}, "lowest_empty_state_shares": {"O": 0.68, "Si": 0.22, "Hf": 0.01, "La": 0.06, "Ba": 0.03}, "threshold_shift_V": -0.771, "largest_force_left_eV_per_angstrom": 0.457, "dopants": {"Ba": {"effective_coordination_number": 5.6, "oxygen_bond_angstrom": 2.743, "share_of_its_oxygens_on_Si": 0.5, "share_of_its_oxygens_on_Hf": 0.58}, "La": {"effective_coordination_number": 4.5, "oxygen_bond_angstrom": 2.397, "share_of_its_oxygens_on_Si": 0.36, "share_of_its_oxygens_on_Hf": 0.73}}, "Si_O_Si_bridges": 45, "oxygens_on_one_Si": 6, "O_O_bonds": 0}, "structure_from_the_learned_potentials": {"cell_angstrom": [10.5, 10.5, 28.0], "elements": "O O O O O O Si O O O O Si O Si O O O O O O Si Si O O O Si O O Si Si O O Si O O O Si Si O O O Si O Si O Si O O O O O Si Si Si O O Si Si O Si O Si O Si O O O Si O O O Si O O O Hf O O O Hf Hf Hf O O O Hf Hf O O O O O O O O O O O Hf O O Hf O Hf O Hf O O Hf Hf O O Hf O O Hf Hf Hf O O O O O Hf Hf Hf O O O O O O Hf O O O Hf Hf O O Hf Hf O O O O O La La Ba Ba O O", "tags": "100011010110110101000100011010111101001101001011100110001101101100100010121122221211212212122221111112212112212121122112222121111212211211122212111111111", "positions_angstrom": [[7.726, 5.276, 15.307], [0.661, 9.747, 8.112], [6.392, 0.08, 5.847], [7.056, 6.276, 7.737], [9.542, 1.302, 11.704], [6.716, 4.51, 9.816], [3.548, 4.322, 8.359], [1.576, 0.9, 12.427], [1.014, 5.761, 5.489], [1.463, 9.475, 10.644], [5.387, 8.151, 13.246], [2.032, 4.522, 5.788], [4.054, 7.253, 11.208], [6.668, 9.488, 9.931], [0.21, 8.219, 5.994], [8.711, 2.211, 9.41], [8.786, 9.761, 6.837], [3.787, 5.315, 9.567], [6.623, 9.384, 8.262], [3.448, 2.837, 9.006], [7.683, 5.137, 8.668], [4.565, 8.587, 11.962], [4.848, 4.446, 7.39], [6.923, 8.059, 5.912], [3.56, 4.6, 5.136], [0.294, 6.489, 9.507], [5.736, 4.55, 12.496], [0.083, 6.417, 7.901], [1.509, 10.407, 9.333], [8.781, 2.547, 7.862], [7.504, 8.214, 10.52], [0.396, 4.968, 10.135], [1.694, 9.787, 12.211], [3.197, 9.311, 12.583], [0.452, 0.403, 5.734], [0.917, 3.218, 11.921], [10.4, 6.648, 6.29], [6.131, 1.59, 6.415], [1.847, 7.01, 9.694], [7.828, 5.871, 11.836], [1.228, 3.154, 5.339], [0.835, 4.816, 11.682], [7.602, 1.926, 6.974], [0.953, 1.858, 6.3], [10.041, 7.473, 10.664], [5.069, 4.354, 5.783], [8.722, 6.013, 9.501], [5.254, 9.449, 10.743], [7.58, 2.931, 11.679], [2.431, 1.623, 6.91], [10.278, 2.245, 7.354], [0.59, 1.73, 11.426], [8.221, 1.681, 10.83], [3.51, 1.493, 8.102], [5.62, 2.829, 5.463], [5.017, 1.381, 7.568], [8.491, 6.974, 10.786], [6.911, 4.458, 11.457], [8.871, 6.285, 5.804], [2.989, 6.275, 10.566], [0.921, 1.346, 9.879], [7.275, 6.494, 6.145], [9.747, 3.529, 14.359], [10.046, 9.245, 14.506], [2.263, 4.556, 7.4], [8.531, 4.134, 7.73], [7.325, 0.382, 10.494], [10.399, 9.663, 6.667], [6.222, 5.468, 5.39], [3.064, 0.186, 8.911], [0.595, 9.122, 13.162], [7.186, 9.444, 6.726], [0.85, 9.086, 18.645], [4.085, 10.162, 22.851], [4.097, 3.836, 18.827], [9.471, 7.869, 18.7], [9.321, 2.516, 20.85], [7.581, 7.722, 22.806], [7.587, 10.165, 22.854], [5.832, 3.763, 22.434], [5.785, 2.704, 18.604], [7.584, 1.105, 21.329], [0.511, 1.296, 19.193], [7.622, 1.315, 19.214], [4.082, 2.469, 22.801], [0.491, 0.144, 17.398], [4.087, 6.35, 21.328], [9.334, 10.486, 21.04], [6.598, 9.308, 17.968], [4.081, 4.913, 22.859], [3.978, 8.966, 18.378], [2.327, 2.509, 20.849], [0.587, 4.909, 22.864], [9.329, 7.763, 20.848], [5.836, 10.486, 21.037], [9.367, 4.172, 17.183], [7.574, 3.864, 18.925], [2.342, 6.694, 17.227], [0.639, 5.298, 17.54], [7.619, 6.765, 19.103], [2.323, 4.073, 17.151], [5.836, 9.015, 22.426], [5.83, 2.513, 20.846], [4.08, 5.27, 17.33], [7.582, 4.914, 22.863], [9.401, 2.815, 18.738], [3.933, 5.41, 15.268], [0.577, 2.467, 22.804], [9.331, 3.764, 22.438], [5.622, 7.856, 18.703], [5.836, 5.234, 21.044], [5.852, 4.187, 17.114], [7.584, 6.353, 21.334], [5.784, 6.666, 17.088], [6.49, 1.699, 16.767], [2.338, 9.012, 22.427], [0.588, 6.347, 21.331], [7.65, 0.307, 17.545], [2.35, 5.43, 11.819], [2.343, 7.758, 20.842], [7.576, 2.471, 22.807], [4.091, 7.72, 22.799], [9.335, 5.237, 21.052], [2.447, 7.91, 18.796], [4.084, 1.1, 21.326], [9.59, 5.657, 14.558], [0.565, 6.576, 19.209], [9.185, 9.491, 17.605], [9.41, 6.626, 17.181], [0.592, 7.718, 22.798], [0.641, 3.824, 18.987], [2.335, 5.231, 21.041], [9.335, 9.016, 22.432], [4.132, 1.411, 19.168], [1.983, 1.429, 16.994], [0.585, 10.158, 22.857], [7.578, 5.328, 17.45], [2.423, 2.567, 18.662], [4.055, 6.468, 19.202], [2.332, 10.483, 21.038], [0.583, 1.099, 21.331], [2.333, 3.763, 22.434], [0.791, 5.481, 15.471], [5.836, 7.762, 20.842], [0.684, 9.5, 15.676], [10.441, 5.58, 12.74], [9.403, 1.51, 17.05], [8.243, 2.211, 14.863], [5.806, 6.082, 14.248], [1.842, 3.096, 14.848], [2.328, 7.444, 14.755], [9.479, 7.72, 14.494], [9.001, 10.484, 14.536]]}, "structure_after_r2SCAN": {"cell_angstrom": [10.5, 10.5, 28.0], "elements": "O O O O O O Si O O O O Si O Si O O O O O O Si Si O O O Si O O Si Si O O Si O O O Si Si O O O Si O Si O Si O O O O O Si Si Si O O Si Si O Si O Si O Si O O O Si O O O Si O O O Hf O O O Hf Hf Hf O O O Hf Hf O O O O O O O O O O O Hf O O Hf O Hf O Hf O O Hf Hf O O Hf O O Hf Hf Hf O O O O O Hf Hf Hf O O O O O O Hf O O O Hf Hf O O Hf Hf O O O O O La La Ba Ba O O", "tags": "100011010110110101000100011010111101001101001011100110001101101100100010121122221211212212122221111112212112212121122112222121111212211211122212111111111", "positions_angstrom": [[8.434, 4.497, 15.097], [0.661, 9.747, 8.112], [6.392, 0.08, 5.847], [7.056, 6.276, 7.737], [9.614, 1.432, 11.782], [6.692, 4.51, 9.781], [3.548, 4.322, 8.359], [1.603, 0.73, 12.45], [1.014, 5.761, 5.489], [1.594, 9.361, 10.616], [5.477, 7.929, 13.226], [2.032, 4.522, 5.788], [4.126, 7.3, 11.076], [6.785, 9.467, 9.939], [0.21, 8.219, 5.994], [8.755, 2.198, 9.403], [8.786, 9.761, 6.837], [3.822, 5.281, 9.58], [6.623, 9.384, 8.262], [3.448, 2.837, 9.006], [7.683, 5.137, 8.668], [4.688, 8.512, 11.974], [4.848, 4.446, 7.39], [6.923, 8.059, 5.912], [3.56, 4.6, 5.136], [0.386, 6.426, 9.481], [5.762, 4.602, 12.469], [0.083, 6.417, 7.901], [1.535, 10.334, 9.342], [8.781, 2.547, 7.862], [7.657, 8.191, 10.458], [0.551, 4.884, 10.021], [1.786, 9.619, 12.197], [3.316, 9.242, 12.599], [0.452, 0.403, 5.734], [1.356, 3.099, 11.684], [10.4, 6.648, 6.29], [6.131, 1.59, 6.415], [1.921, 6.996, 9.581], [7.853, 5.848, 11.798], [1.228, 3.154, 5.339], [0.976, 4.667, 11.568], [7.602, 1.926, 6.974], [0.953, 1.858, 6.3], [10.147, 7.349, 10.681], [5.069, 4.354, 5.783], [8.774, 5.936, 9.499], [5.419, 9.44, 10.828], [7.572, 2.926, 11.62], [2.431, 1.623, 6.91], [10.278, 2.245, 7.354], [0.702, 1.66, 11.46], [8.295, 1.699, 10.84], [3.51, 1.493, 8.102], [5.62, 2.829, 5.463], [5.017, 1.381, 7.568], [8.582, 6.912, 10.772], [6.904, 4.444, 11.415], [8.871, 6.285, 5.804], [3.039, 6.31, 10.516], [0.882, 1.21, 9.912], [7.275, 6.494, 6.145], [10.678, 2.995, 14.206], [10.391, 8.639, 14.501], [2.263, 4.556, 7.4], [8.531, 4.134, 7.73], [7.489, 0.335, 10.516], [10.399, 9.663, 6.667], [6.222, 5.468, 5.39], [3.064, 0.186, 8.911], [0.646, 8.87, 13.018], [7.186, 9.444, 6.726], [1.824, 8.294, 18.215], [5.022, 9.39, 22.568], [4.959, 3.08, 18.554], [10.426, 7.121, 18.444], [10.258, 1.743, 20.566], [8.518, 6.95, 22.522], [8.524, 9.392, 22.571], [6.769, 2.991, 22.15], [6.694, 1.899, 18.361], [8.521, 0.332, 21.046], [1.442, 0.552, 18.941], [8.488, 0.524, 18.863], [5.02, 1.697, 22.518], [1.363, -0.52, 17.18], [5.024, 5.577, 21.045], [10.271, 9.713, 20.757], [7.428, 8.458, 17.204], [5.019, 4.14, 22.576], [4.926, 8.284, 18.199], [3.264, 1.737, 20.565], [1.524, 4.137, 22.58], [10.266, 6.991, 20.565], [6.773, 9.714, 20.753], [10.19, 3.481, 16.886], [8.48, 3.148, 18.723], [3.248, 5.961, 16.996], [1.582, 4.564, 17.24], [8.549, 6.069, 18.829], [3.232, 3.353, 16.806], [6.774, 8.242, 22.143], [6.767, 1.74, 20.562], [4.984, 4.561, 17.105], [8.519, 4.142, 22.58], [10.254, 2.063, 18.475], [4.85, 4.951, 15.083], [1.514, 1.695, 22.521], [10.268, 2.992, 22.155], [6.582, 7.218, 18.411], [6.773, 4.461, 20.761], [6.744, 3.463, 16.929], [8.521, 5.58, 21.05], [6.696, 5.944, 16.847], [7.321, 1.016, 16.561], [3.275, 8.239, 22.143], [1.525, 5.574, 21.048], [8.53, -0.505, 17.036], [2.356, 5.545, 11.805], [3.28, 6.986, 20.558], [8.514, 1.698, 22.523], [5.028, 6.948, 22.516], [10.273, 4.465, 20.768], [3.403, 7.181, 18.546], [5.021, 0.328, 21.043], [10.287, 5.092, 14.585], [1.496, 5.804, 18.925], [10.034, 8.898, 17.774], [10.311, 5.933, 16.84], [1.53, 6.945, 22.515], [1.535, 3.065, 18.636], [3.273, 4.459, 20.758], [10.272, 8.243, 22.148], [5.048, 0.651, 18.891], [2.893, 0.66, 16.723], [1.522, 9.386, 22.574], [8.409, 4.598, 17.277], [3.335, 1.814, 18.36], [5.047, 5.757, 18.907], [3.269, 9.711, 20.754], [1.52, 0.327, 21.048], [3.27, 2.99, 22.151], [1.673, 4.946, 15.155], [6.774, 6.989, 20.558], [1.201, 8.807, 15.469], [10.38, 5.135, 12.596], [10.305, 0.845, 16.798], [9.021, 1.934, 14.896], [6.62, 5.978, 14.268], [2.878, 2.742, 14.367], [3.08, 6.991, 14.588], [9.827, 7.13, 14.41], [9.266, 9.759, 14.91]]}, "run_times": ["melt and quench of 2 cells with the learned potential PET-MAD, 64 runs (153 atoms): 1,863 to 4,908 s each on 4 vCPUs (AMD EPYC, Intel Xeon).", "r²SCAN relaxation, 128 runs (153 atoms): 119 to 816 s each on 16 vCPUs (AMD EPYC, Intel Xeon).", "HSE06 single point, 4 runs (153 atoms): 329 to 444 s each on 16 vCPUs (AMD EPYC)."]}